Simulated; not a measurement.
{"formula": "YScAu4", "space_group": "P4/mmm", "property": "orbital make-up of the electronic states", "method": {"name": "r²SCAN, with Löwdin's projections of the states", "program": "our DFT code", "known_error": "In our tests on 61 crystals, our DFT code and VASP agreed within 0.05 eV on a centre and 1 point on a share nine times in ten, but another choice of orbitals often changes a share by 10 to 60% of itself, and typically moves a centre by 0.1 eV, or by 0.3 for an early metal's d and 0.7 for a metal's p."}, "notes": ["Our DFT code projects the states on free atoms' orbitals, made orthogonal by Löwdin's method, and our own script averages over energy, so counts and shares are approximate.", "A shell's centre is the mean energy of the middle 80% of its filled states, over all its element's atoms, and its marks are the means around their 10% and 90% points. Its count includes its share of the bonds, so a formally empty shell has one too.", "Energies are from the Fermi level, and states are counted down to −12 eV, or −17 for Y 4d and Sc 3d. A shell may have gaps between its marks, so its centre is a mean and needn't be a level. Weight in a distant band can pull a mark far out, and the centre too.", "Densities of states are of both spins, and are converged to about 5%, except beside narrow peaks and in dips. Those at the Fermi level are averaged over about 0.1 eV, so beside a steep edge they take in its tail.", "The d shells of Y and Sc are wide enough to take in part of the neighbours' states, so their weight in the filled states and at the Fermi level can be too high.", "These states are calculated without spin–orbit coupling, which would split Au 5d."], "caution": "Some of these results are doubtful; see the notes after them.", "values": {"filled_shells": {"Y 4d": {"electrons_per_atom": 2.3, "centre_eV": -2.99, "lower_mark_eV": -6.2, "upper_mark_eV": -0.4}, "Sc 3d": {"electrons_per_atom": 1.9, "centre_eV": -2.62, "lower_mark_eV": -6.1, "upper_mark_eV": -0.3}, "Au 5d": {"electrons_per_atom": 9.6, "centre_eV": -4.87, "lower_mark_eV": -6.1, "upper_mark_eV": -3.5}}, "states_at_the_fermi_level_per_eV_per_atom": 0.35, "mean_states_per_eV_per_atom_in_ranges_from_the_fermi_level": {"−1.5 to 0 eV": 0.34, "−0.3 to 0 eV": 0.35, "0 to 0.3 eV": 0.37, "0 to 1.5 eV": 0.42}, "shares_at_the_fermi_level_percent": {"Sc 3d": 27, "Y 4d": 24, "Au 5d": 6, "the rest": 43}, "states_at_the_fermi_level_per_eV_per_atom_of_its_element": {"Y 4d": 0.5, "Sc 3d": 0.56, "Au 5d": 0.029}}, "structure": {"cell": {"a": 3.634, "c": 8.902}, "sites": [["Y", "1a", 0, 0, 0], ["Sc", "1d", 0.5, 0.5, 0.5], ["Au", "2g", 0, 0, 0.342], ["Au", "2h", 0.5, 0.5, 0.1737]], "relaxed_in": "r²SCAN", "starting_structure": "a calculated one from the Open Quantum Materials Database"}, "ground_state": {"method": "r²SCAN", "program": "our DFT code", "energy_above_hull_meV_per_atom": 16, "magnetic_order": "none"}, "notes_on_the_results": {"notes": ["Within 1.5 eV of the Fermi level the density of states, per eV and atom and averaged over about 0.1 eV, is highest (0.96) at +1.45 eV. Within 1.5 eV of the Fermi level it is lowest (0.22) at +0.70 eV.", "The rest of the states lies in shells that aren't named, such as most elements' outer s, or in no orbital, as between the atoms. At the Fermi level it is so large that the named shells are a poor description. Most metals' empty p shells aren't projected on, so their neighbours' counts and shares take in part of that weight."]}, "run_times": {"this_property": ["Our DFT code, r²SCAN single point with density of states (6 atoms, 400 k-points, 2,592-point k-mesh for the density of states): 25 s on 4 vCPUs (AMD EPYC)."]}}